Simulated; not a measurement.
{"formula": "RbK2Mg2F7", "space_group": "I4/mmm", "property": "effective masses", "method": {"name": "r²SCAN without spin–orbit coupling or phonons, as the bare bands' conductivity masses, averaged over each edge's carriers at 300 K", "program": "The DFT code and BoltzTraP2 26.3.1", "known_error": "We have no test on bands as narrow as its holes', whose masses depend strongly on the functional, and whose real carriers often hop as small polarons, while in our tests the electrons' masses of 12 semiconductors were 8% off HSE06's."}, "notes": ["A carrier's mass is the harmonic mean over directions.", "The distance to the next band is the least at one k-point, among the states within 0.1 eV of the edge.", "Coordinates of k are in the reciprocal axes of the conventional cell.", "The remaining notes are on the crystal's structure and ground state.", "The gap of a halide in r²SCAN is typically 25 to 35% too narrow, by our tests."], "structure": {"cell": {"a": 4.008, "c": 21.231}, "sites": [["Rb", "2a", 0, 0, 0], ["K", "4e", 0, 0, 0.1866], ["Mg", "4e", 0, 0, 0.4033], ["F", "2b", 0, 0, 0.5], ["F", "4e", 0, 0, 0.3099], ["F", "8g", 0, 0.5, 0.0969]], "relaxed_in": "r²SCAN", "starting_structure": "a calculated one, made by putting other elements into a structure from the Materials Project or the Crystallography Open Database and relaxing it with the learned potential PET-OMat"}, "values": {"electron_mass_mₑ": 0.61, "electron_masses_by_direction_mₑ": {"in the ab plane": 0.57, "along c": 0.74}, "electron_density_of_states_mass_mₑ": 0.61, "effective_density_of_conduction_states_at_300_K_per_cm3": 1.2e+19, "conduction_bottom_at": "Γ", "distance_to_the_next_conduction_band_eV": 1.68, "hole_mass_mₑ": 9.0, "hole_masses_by_direction_mₑ": {"in the ab plane": 11, "along c": 6.9}, "hole_density_of_states_mass_mₑ": 10, "effective_density_of_valence_states_at_300_K_per_cm3": 8.2e+20, "valence_top_at": "zone-boundary point k = (0.5, 0.5, 0)", "distance_to_the_next_valence_band_eV": 0.0}, "ground_state": {"method": "r²SCAN", "program": "dft", "energy_above_hull_meV_per_atom": 8, "magnetic_order": "none"}, "run_times": {"this_property": ["r²SCAN single point with band energies (12 atoms, 64 k-points, bands at 40 k-points): 6 s on 4 vCPUs (AMD EPYC).", "r²SCAN single point with band energies, 4 runs (12 atoms, 64 k-points): from 6 s (bands at 142 k-points) to 38 s (bands at 320 k-points) on 16 vCPUs, summing to 61 s.", "BoltzTraP2, band interpolation and Boltzmann transport (12 atoms, 8 bands, 274 irreducible k-points): 7 s on 4 vCPUs (AMD EPYC).", "Together these used 17 vCPU-minutes."]}}